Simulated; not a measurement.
{"formula": "NbIr", "space_group": "P4/mmm", "property": "relaxed structure and ground state", "method": {"name": "vdW-DF-cx", "program": "VASP 6.6.1", "in_general": "The crystal is relaxed with density functional theory in VASP, a plane-wave PAW code, using vdW-DF-cx, a nonlocal van der Waals functional, with spin. DFT starts from a learned potential's guess (PET-MAD or PET-OMat) where that lies near the starting structure, and from the starting structure too where the guess goes far. A few collinear magnetic orders are tried wherever a moment survives, and the relaxation keeps the starting symmetry unless such an order lowers it. All this is at 0 K, for perfectly ordered crystals, without zero-point energy, spin–orbit coupling or a Hubbard U. VASP gives the energies, forces and stresses, and our own optimiser moves the atoms and the cell, with the stress corrected for the finite cutoff."}, "structure": {"cell": {"a": 2.845, "c": 3.862}, "sites": [["Nb", "1a", 0, 0, 0], ["Ir", "1d", 0.5, 0.5, 0.5]], "relaxed_in": "vdW-DF-cx", "starting_structure": "a measured one from the Crystallography Open Database", "before_relaxation": {"space_group": "P4/mmm", "cell": {"a": 2.848, "c": 3.863}, "sites": [["Nb", "1a", 0, 0, 0], ["Ir", "1d", 0.5, 0.5, 0.5]]}}, "values": {"volume_Å3_per_atom": 15.63, "density_g_per_cm3": 15.14, "formation_energy_eV_per_atom": -0.54, "band_gap_eV": 0.0, "magnetic_order": "none"}, "measured": ["Measured at an unlisted temperature: a = 2.848 Å and c = 3.863 Å (Giessen and Grant, Acta Crystallographica, 1964; COD 2310164). The relaxed volume is 0.2% smaller."], "notes_on_the_results": {"notes": ["Relaxed NbIr: space group P4/mmm, 2 atoms in the primitive cell, 15.63 Å³ per atom, 15.14 g/cm³", "Neighbours: Nb has 8 Ir at 2.79 Å and 4 Nb at 2.85 Å [cuboctahedron]. Ir has 8 Nb at 2.79 Å and 4 Ir at 2.85 Å [cuboctahedron].", "Formation energy: −0.540 eV per atom, from bcc Nb (space group Im-3m) and fcc Ir (space group Fm-3m).", "Magnetism: no moments. No lower state came from starting with parallel or opposed spins.", "Band gap (vdW-DF-cx): none, so it is a metal. The density of states at the Fermi level, averaged over about 0.1 eV, is 0.80 per eV per atom."]}, "run_times": {"this_calculation": ["VASP, vdW-DF-cx single point, 12 runs (light settings): from 14 s (2 atoms, 1,372 k-points) to 89 s (4 atoms, 686 k-points, spin-polarised) on 16 vCPUs, summing to 6.8 min.", "The learned potential PET-OMat, finite-difference Hessian to precondition DFT's relaxation, 2 runs (2 atoms): 11 to 17 s each on 4 vCPUs (Intel Xeon).", "VASP, vdW-DF-cx relaxation, 2 runs (2 atoms): 67 s (1,372 k-points, 4 steps) and 97 s (3,380 k-points, 3 steps) on 16 vCPUs.", "VASP, vdW-DF-cx single point with band energies (2 atoms, 1,372 k-points, bands at 315 k-points): 33 s on 16 vCPUs (AMD EPYC).", "Together these used 2.7 vCPU-hours."]}}